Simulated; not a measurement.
{"formula": "Ca2ZrSnO6", "space_group": "R3", "property": "Mössbauer parameters", "of": {"nucleus": "119Sn"}, "method": {"name": "r²SCAN", "program": "dft", "known_error": "In our tests its isomer shifts missed 27 measured ones by 0.12 mm/s on average, and its splittings were typically a quarter off, and too large for tin(II)."}, "notes": ["The parameters are for atoms at rest. Velocities are for the γ ray of 23.87 keV. The splitting has the sign of eQVzz, for the excited level's tabulated quadrupole moment Q of −132 mb (Stone, IAEA, INDC(NDS)-0833, 2021).", "The isomer shift is against CaSnO₃ or SnO₂, from the density at the nucleus by a straight line that is fitted to the measured shifts of 27 sites. How well it ranks similar crystals hasn't been tested.", "Spin–orbit coupling is left out, which can move the gradients at and beside Sn. In our tests it moved some heavy elements' by next to nothing, and Bi's in Bi₂Se₃ by over half.", "The remaining notes are on the crystal's structure and ground state.", "The gap in r²SCAN is typically 20 to 30% too narrow, by our tests."], "values": {"sites": {"Sn": {"isomer_shift_mm_per_s": 0.07, "quadrupole_splitting_mm_per_s": -0.14, "Vzz_1e21_V_per_m2": 1.65, "asymmetry": 0, "Vzz_axis": "along c"}}}, "structure": {"cell": {"a": 5.631, "c": 14.148}, "sites": [["Ca", "3a", 0, 0, 0], ["Ca", "3a", 0, 0, 0.4991], ["Zr", "3a", 0, 0, 0.2274], ["Sn", "3a", 0, 0, 0.7259], ["O", "9b", 0.0771, 0.344, 0.799], ["O", "9b", 0.0805, 0.732, 0.3002]], "relaxed_in": "r²SCAN", "starting_structure": "a calculated one from the Alexandria database"}, "ground_state": {"method": "r²SCAN", "program": "dft", "energy_above_hull_meV_per_atom": 21, "magnetic_order": "none"}, "notes_on_the_results": {"notes": ["By Löwdin's projections, Sn's valence shell holds 0.79 s and 1.52 p electrons, of which the p orbital along the axis of Vzz holds 0.51 electrons, and the two across it 0.51 each on average. These counts move charge from anions to cations, so they compare only between sites with like neighbours, and to about 0.03 electron. In our tests an imbalance of under 0.2 electron followed the gradient poorly. In a few test crystals an s electron was worth about +3.6 mm/s of shift, and a p electron −0.4.", "The remaining notes are on the crystal's structure and ground state.", "The crystal lies 21 meV per atom above another structure of this formula, one from our own calculations in space group P2_1/c."]}, "run_times": {"this_property": ["r²SCAN single point with electric field gradients (10 atoms, 7×7×7 k-mesh): 13 s on 4 vCPUs (AMD EPYC).", "r²SCAN single point (10 atoms, 7×7×7 k-mesh): 19 s on 4 vCPUs (AMD EPYC).", "Together these used 2.1 vCPU-minutes."]}}